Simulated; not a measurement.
{"formula": "CePuO5", "space_group": "C2/c", "property": "orbital make-up of the electronic states", "method": {"name": "r²SCAN+U (U = 1 eV on Ce and 1 eV on Pu), with Löwdin's projections of the states", "program": "dft", "known_error": "We haven't tested it with a U on an f shell, and without a U another choice of orbitals often changes a share by 10 to 60% of itself, and typically moves a centre by 0.1 eV, or by 0.3 for an early metal's d and 0.7 for a metal's p."}, "notes": ["The DFT code projects the states on free atoms' orbitals, made orthogonal by Löwdin's method, and our own script averages over energy, so counts and shares are approximate.", "A shell's centre is the mean energy of the middle 80% of its filled states, over all its element's atoms, and its marks are the means around their 10% and 90% points. Its count includes its share of the bonds, so a formally empty shell has one too.", "What a shell has below the lowest energy that is counted, as in the 2s bands of N, O and F, is left out, so its count can be short.", "Energies are from the valence-band top, and states are counted down to −12 eV. A shell may have gaps between its marks, so its centre is a mean and needn't be a level. Weight in a distant band can pull a mark far out, and the centre too.", "The U lowers the filled states of the shell that it acts on and raises the empty ones, so these figures depend on its size.", "In reality the 5f states of Pu are much changed by spin–orbit coupling and by correlation, which are left out, so their figures are only a rough guide.", "The shares of the highest filled and the lowest empty state are means over any states that are degenerate with them. Those within 0.3 eV can differ, since a flatter band nearby can outweigh that state.", "The rest of the states lies in shells that aren't named, such as most elements' outer s, or in no orbital, as between the atoms. Most metals' empty p shells aren't projected on, so their neighbours' counts and shares take in part of that weight.", "The d shells of Ce and Pu are wide enough to take in part of the neighbours' states, so their weight in the filled states can be too high.", "These states are calculated without spin–orbit coupling, which would split Ce 4f.", "The remaining notes are on the crystal's structure and ground state.", "In our tests on UO₂, CeO₂ and CeF₃, the gap in r²SCAN+U was about 1 to 3 eV too narrow (against the measured gaps in Chen and Kaltsoyannis, J. Phys. Chem. C 126, 11426, 2022; Lukens et al., Chemical Science, 2023; and Itoh et al., Journal of Luminescence, 2009).", "With spin–orbit coupling a gap in r²SCAN+U is usually too narrow, so it needn't be nearer the real one than the gap without.", "r²SCAN+U can choose the wrong magnetic order, or give one to a crystal that really has none."], "caution": "The crystal's structure or ground state is in some doubt; see the notes after the results.", "values": {"filled_shells": {"Ce 5d": {"electrons_per_atom": 1.3, "centre_eV": -3.16, "lower_mark_eV": -4.6, "upper_mark_eV": -1.4}, "Ce 4f": {"electrons_per_atom": 0.8, "centre_eV": -1.82, "lower_mark_eV": -3.5, "upper_mark_eV": -0.8}, "Pu 6d": {"electrons_per_atom": 1.5, "centre_eV": -3.77, "lower_mark_eV": -4.6, "upper_mark_eV": -2.5}, "Pu 5f": {"electrons_per_atom": 4.7, "centre_eV": -2.21, "lower_mark_eV": -3.6, "upper_mark_eV": -0.6}, "O 2p": {"electrons_per_atom": 4.5, "centre_eV": -2.66, "lower_mark_eV": -4.2, "upper_mark_eV": -1.1}}, "shares_within_0.3_eV_of_the_valence_band_top_percent": {"O 2p": 46, "Pu 5f": 44, "Ce 4f": 6, "Ce 5d": 1, "the rest": 3}, "shares_within_0.3_eV_of_the_conduction_band_bottom_percent": {"Ce 4f": 48, "Pu 5f": 45, "O 2p": 5, "Ce 5d": 1, "the rest": 1}, "shares_of_the_highest_filled_state_percent": {"O 2p": 56, "Pu 5f": 36, "Ce 4f": 4, "the rest": 3}, "shares_of_the_lowest_empty_state_percent": {"Pu 5f": 62, "Ce 4f": 30, "O 2p": 7, "the rest": 1}, "other_spins_edge_below_the_valence_band_top_eV": 0.65, "other_spins_edge_above_the_conduction_band_bottom_eV": 0.33, "top_and_bottom_have_opposite_spins": false}, "structure": {"cell": {"a": 9.371, "b": 6.771, "c": 7.868, "beta": 116.13}, "sites": [["Ce", "4e", 0, 0.4685, 0.25], ["Pu", "4a", 0, 0, 0], ["O", "4e", 0, 0.1329, 0.25], ["O", "8f", 0.0155, 0.3142, 0.9551], ["O", "8f", 0.2191, 0.02, 0.6153]], "relaxed_in": "r²SCAN+U (U = 1 eV on Ce and 1 eV on Pu)", "starting_structure": "a calculated one from the Alexandria database"}, "ground_state": {"method": "r²SCAN+U", "program": "dft", "energy_above_hull_meV_per_atom": 183, "magnetic_order": "ferromagnetic", "kind_of_order_is_decided_in_this_method": false}, "notes_on_the_results": {"notes": ["The remaining notes are on the crystal's structure and ground state.", "The ground state's moments on plutonium are the spins alone, without the orbital moments that spin–orbit coupling brings. The real moments on plutonium, and their order, may be quite different, or they may vanish.", "The magnetic order is undecided, since the lowest states are too close to rank with confidence.", "The gap depends on the order: in r²SCAN+U and on the same k-points, another state, with opposed spins and no net moment, has a gap that is 0.17 eV wider.", "The electrons with a U may settle in several states, and this is the lowest that a search found in this cell."]}, "run_times": {"this_property": ["r²SCAN+U single point with density of states (14 atoms, 100 k-points, 968-point k-mesh for the density of states, spin-polarised): 92 s on 16 vCPUs (Intel Xeon)."]}}